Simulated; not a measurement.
{"formula": "BiSe2", "space_group": "C2/m", "property": "band gap", "method": {"name": "HSE06, without phonons or spin–orbit coupling, but for the values that name the coupling", "program": "dft", "known_error": "In our tests on 56 compounds of Tl, Pb or Bi, HSE06 without spin–orbit coupling missed the measured gap by 0.5 eV on average, and was usually too wide."}, "notes": ["HSE06's band edges were sought on its k-mesh, at points where the ground state's bands lie at or near their edges, and where its own levels pointed to a narrower gap. So a place that symmetry doesn't fix is usually taken from those bands, and is only rough.", "The change that spin–orbit coupling makes to the gap is from HSE06 made self-consistent with it.", "The gap with the coupling is the one to compare with measurement.", "In our tests on 16 gaps under 4 eV, HSE06 with the coupling was 0.2 eV narrower than measured on average, and it can be 1 eV narrower in an ionic crystal.", "Coordinates of k are in the reciprocal axes of the conventional cell.", "The remaining notes are on the crystal's structure and ground state.", "The ground state's two gaps alone don't show whether spin–orbit coupling has inverted the bands."], "structure": {"cell": {"a": 16.75, "b": 4.163, "c": 12.068, "beta": 127.48}, "sites": [["Bi", "4i", 0.1102, 0, 0.3941], ["Bi", "4i", 0.1988, 0, 0.0945], ["Se", "4i", 0.1551, 0, 0.8367], ["Se", "4i", 0.2895, 0, 0.6558], ["Se", "4i", 0.4152, 0, 0.4567], ["Se", "4i", 0.4635, 0, 0.0591]], "relaxed_in": "r²SCAN+rVV10", "starting_structure": "a calculated one from the Materials Project"}, "values": {"band_gap_eV": 1.24, "gap_type": "indirect", "valence_top_at": "near k = (1, 0.27, −0.48)", "conduction_bottom_at": "near k = (0.67, 0, −0.67)", "least_direct_gap_eV": 1.3, "least_direct_gap_at": "near k = (0.94, 0.27, −0.54)", "band_gap_with_spin_orbit_eV": 0.7, "least_direct_gap_with_spin_orbit_eV": 0.9}, "ground_state": {"method": "r²SCAN+rVV10", "program": "dft", "energy_above_hull_meV_per_atom": 15, "band_gap_eV": 0.94, "band_gap_with_spin_orbit_eV": 0.48, "magnetic_order": "none"}, "run_times": {"this_property": ["HSE06 single point with band energies, 3 runs (12 atoms): from 2.5 min (24 k-points, bands at 5 k-points) to 5.2 min (54 k-points, bands at 4 k-points) on 16 vCPUs, summing to 11 min.", "HSE06+SOC single point with band energies (12 atoms, 36 k-points, bands at 3 k-points): 8.7 min on 32 vCPUs (AMD EPYC).", "Together these used 7.5 vCPU-hours."]}}